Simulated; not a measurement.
{"formula": "SrAu2GaGe", "space_group": "P4/nmm", "property": "plasma frequency and Fermi velocity", "method": {"name": "r²SCAN", "program": "The DFT code and BoltzTraP2 26.3.1", "known_error": "In our tests on 28 metals, its plasma frequencies missed the measured ones by 13% in the median and were mostly too high, most of all in the magnets Fe and FeSn, at 1.7 and 2.6 times the measured."}, "notes": ["BoltzTraP2 interpolated the bands from 654 irreducible k-points. The sums over the Fermi surface are at 300 K, without spin–orbit coupling. The plasma frequency is Drude's, unscreened. All electrons are taken to have one mean free path λ, which isn't calculated. Correlations that make electrons heavier are left out."], "structure": {"origin_choice": 2, "cell": {"a": 4.476, "c": 10.63}, "sites": [["Sr", "2c", 0.25, 0.25, 0.2459], ["Au", "2a", 0.75, 0.25, 0], ["Au", "2c", 0.25, 0.25, 0.6269], ["Ga", "2b", 0.75, 0.25, 0.5], ["Ge", "2c", 0.25, 0.25, 0.8672]], "relaxed_in": "r²SCAN", "starting_structure": "a calculated one from the Open Quantum Materials Database"}, "values": {"plasma_frequency_eV": 5.2, "rms_fermi_velocity_1e5_m_per_s": 7.37, "resistivity_times_mean_free_path_1e-16_ohm_m2": 14.3, "lowest_plasma_frequency_eV": 4.83, "highest_plasma_frequency_eV": 5.37, "resistivity_times_mean_free_path_along_best_axis_1e-16_ohm_m2": 12.8, "resistivity_times_mean_free_path_along_worst_axis_1e-16_ohm_m2": 18.5}, "ground_state": {"method": "r²SCAN", "program": "dft", "energy_above_hull_meV_per_atom": 0, "magnetic_order": "none"}, "notes_on_the_results": {"notes": ["The plasma frequency is 5.37 eV in the ab plane and 4.83 along c, with a root mean square of 5.20. On their own k-mesh, these sums have 0.41 states per eV and atom at the Fermi level.", "The resistivity times λ is 12.8 × 10⁻¹⁶ Ω m² in the ab plane and 18.5 along c, with a harmonic mean of 14.3."]}, "run_times": {"this_property": ["r²SCAN single point with band energies (10 atoms, 200 k-points, bands at 50 k-points): 22 s on 4 vCPUs (AMD EPYC).", "r²SCAN single point with band energies, 6 runs (10 atoms, 200 k-points): from 11 s (bands at 105 k-points) to 26 s (bands at 320 k-points) on 16 vCPUs (AMD EPYC), summing to 2.0 min.", "BoltzTraP2, band interpolation and Boltzmann transport, 4 runs (10 atoms, 6 bands): from 7 s (50 irreducible k-points) to 11 s (654 irreducible k-points) on 4 vCPUs (AMD EPYC), summing to 35 s.", "Together these used 36 vCPU-minutes."]}}